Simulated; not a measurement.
{"formula": "CuNiF4", "space_group": "Cmmm", "property": "electronic permittivity and Born charges", "method": {"name": "HSE06 perturbation theory, with the ions held, on the structure from r²SCAN+U (U = 2.4 eV on Ni), in its magnetic order and averaged over that order's domains", "program": "dft", "known_error": "In our tests of HSE06 on 15 magnetic insulators, beside four in which it gave no value or didn't finish, the electronic permittivity was typically 6% from the measured one, and no crystal's mean error was much over 10%, except in two compounds of Eu, whose values were 20 and 51% too high."}, "notes": ["The indices and the reflectance, at normal incidence, hold well below the gap and above the vibrations, and the polarisability is by Clausius and Mossotti's relation. A single permittivity is a mean over directions, and the single index and the reflectance follow from the mean electronic permittivity. The principal indices are listed lowest first, and the birefringence is their spread.", "Tensors have x along a and y in the plane of a and b, and a Born tensor is that of the atom at its site's listed position, with a row for each direction of the field. An element's sites are numbered in the structure's order.", "The remaining notes are on the crystal's structure and ground state.", "r²SCAN+U can choose the wrong magnetic order, or give one to a crystal that really has none."], "caution": "Some of these results are doubtful; see the notes after them.", "values": {"electronic_permittivity": 2.51, "refractive_index": 1.58, "principal_refractive_indices": [1.57, 1.584, 1.596], "birefringence": 0.026, "reflectance_below_the_gap": 0.051, "electronic_polarisability_Å3_per_formula_unit": 5.32, "electronic_permittivity_tensor": [[2.55, 0, 0], [0, 2.47, 0], [0, 0, 2.51]], "born_charges_e": [{"site": "Cu", "mean": 2.24, "tensor": [[2.47, 0, 0], [0, 2.03, 0], [0, 0, 2.21]]}, {"site": "Ni", "mean": 2.2, "tensor": [[1.98, 0, 0], [0, 2.32, 0], [0, 0, 2.32]]}, {"site": "F1", "mean": -1.09, "tensor": [[-1.58, 0, 0], [0, -0.58, 0], [0, 0, -1.12]]}, {"site": "F2", "mean": -1.13, "tensor": [[-0.65, 0, 0], [0, -1.6, 0], [0, 0, -1.14]]}]}, "structure": {"cell": {"a": 6.375, "b": 6.592, "c": 3.17}, "sites": [["Cu", "2a", 0, 0, 0], ["Ni", "2c", 0.5, 0, 0.5], ["F", "4g", 0.2981, 0, 0], ["F", "4j", 0, 0.2029, 0.5]], "relaxed_in": "r²SCAN+U (U = 2.4 eV on Ni)", "starting_structure": "a calculated one from the Open Quantum Materials Database"}, "ground_state": {"method": "r²SCAN+U", "program": "dft", "energy_above_hull_meV_per_atom": 28, "magnetic_order": "ferrimagnetic"}, "notes_on_the_results": {"notes": ["Where the gap without exact exchange is narrow or closed, as it is here, HSE06's electronic permittivity can be far off.", "The structure's stability wasn't tested in HSE06. In r²SCAN+U a vibration at Γ is imaginary, at 167i cm⁻¹.", "The remaining notes are on the crystal's structure and ground state.", "The crystal's relaxation began in space group P2/m with 6 atoms in the primitive cell, and ended within 0.03 Å of the higher symmetry of space group Cmmm.", "Another structure of this formula, one built by analogy with a form of LiCoF₄, in space group P2_1/c, lies 21 meV per atom below the crystal.", "The crystal has moments on Cu, which has no U, and in our tests on such compounds the gap in r²SCAN+U was typically a third of HSE06's."]}, "run_times": {"this_property": ["HSE06 single point (6 atoms, 120 k-points, spin-polarised): 3.5 min on 16 vCPUs (Intel Xeon).", "HSE06 DFPT permittivity and Born charges with their ground state (6 atoms, 120 k-points, further k-points of its own for the field's response, spin-polarised): 6.2 min on 16 vCPUs (Intel Xeon).", "Together these used 2.6 vCPU-hours."]}}